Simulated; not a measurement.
{"formula": "Y2AuAs", "space_group": "Cmcm", "property": "relaxed structure and formation energy", "method": {"name": "r²SCAN", "program": "our DFT code", "known_error": "On compounds other than oxides and halides in our tests, it missed measured formation enthalpies by 0.06 eV per atom and volumes by 1.6% on average. Its competing phases and elements may have used any of our builds. Put on one zero, their energies agreed within 0.13 meV per atom in nine of ten, but about one magnetic run in fifty ended in another state."}, "notes": ["A learned potential took the relaxation's first steps, and DFT finished it. No distortion of lower symmetry was looked for, except any that an order of spins or orbitals brings, so the crystal may be unstable against one.", "The values with spin–orbit coupling rest on a further run, with no atom moved. All the others leave it out. In our tests on six compounds, our DFT code and VASP differed by 0.01 eV per atom on average in the coupling's effect on the formation energy.", "The hull is built from a list of measured and predicted phases of these elements, in the same method. Most of those were relaxed by a learned potential and then loosely by DFT, which in a few left the potential's cell as it was.", "In our tests the cohesive energies of 22 transition metals missed by 0.4 eV per atom on average, and a compound carries its elements' errors in proportion.", "The states at the Fermi level are averaged over about 0.1 eV.", "A label such as Y1 counts that element's sites, in the structure's order.", "The formation energy is relative to hcp Y (ferromagnetic in r²SCAN, unlike the real metal; the moments lower that metal by about 40 meV per Y atom), fcc Au and black As (not its usual form).", "Our list of phases has no other structure of this formula, so none was compared."], "structure": {"cell": {"a": 4.01, "b": 23.508, "c": 4.17}, "sites": [["Y", "4c", 0, 0.0695, 0.25], ["Y", "4c", 0, 0.3125, 0.25], ["Au", "4c", 0, 0.4555, 0.25], ["As", "4c", 0, 0.1896, 0.25]], "relaxed_in": "r²SCAN", "before_relaxation": {"source": "a calculated one from the Alexandria database", "space_group": "Cmcm", "cell": {"a": 4.038, "b": 23.5, "c": 4.195}, "sites": [["Y", "4c", 0, 0.0696, 0.25], ["Y", "4c", 0, 0.3124, 0.25], ["Au", "4c", 0, 0.4555, 0.25], ["As", "4c", 0, 0.1896, 0.25]]}}, "values": {"formation_energy_eV_per_atom": -1.335, "energy_above_hull_meV_per_atom": 52, "cohesive_energy_eV_per_atom": 4.97, "band_gap_eV": 0.0, "states_at_fermi_level_per_eV_per_atom": 0.39, "unenhanced_sommerfeld_coefficient_mJ_per_K2_per_mol_of_atoms": 0.92, "density_g_per_cm3": 7.6, "volume_Å3_per_atom": 24.56, "magnetic_order": "none", "formation_energy_with_spin_orbit_eV_per_atom": -1.356, "band_gap_with_spin_orbit_eV": 0.0, "states_at_fermi_level_with_spin_orbit_per_eV_per_atom": 0.39, "dimensions_of_bonding": 3, "is_polar": false, "nearest_neighbours_Å": {"Y–As": 2.82, "Y–Au": 2.95}, "neighbours": {"Y1": "1 As at 2.82 Å and 6 Au (4 at 2.95 and 2 at 3.35 Å)", "Y2": "5 As at 2.89 Å and 1 Au at 3.36 Å [YAs₅ square pyramid]", "Au": "7 Y (4 at 2.95, 2 at 3.35 and 1 at 3.36 Å) and 2 Au at 2.96 Å", "As": "6 Y (1 at 2.82 and 5 at 2.89 Å) [AsY₆ octahedron]"}, "shortest_distances_of_other_pairs_Å": {"Y–Y": 3.88}, "lowest_mixture_of_other_formulas": [{"formula": "YAs", "space_group": "Fm-3m", "share_of_atoms": 0.5, "formation_energy_eV_per_atom": -1.816, "structure_is_from": "the Materials Project"}, {"formula": "YAu", "space_group": "Cmcm", "share_of_atoms": 0.5, "formation_energy_eV_per_atom": -0.957, "structure_is_from": "the Materials Project"}], "energy_above_that_mixture_meV_per_atom": 52}, "notes_on_the_results": {"notes": ["Through its 1 As, Y1 shares corners with 5 Y (Y–As–Y 89 to 180°). Through its 5 As, Y2 shares edges with 8 Y, and corners with 9 Y (Y–As–Y 89 to 180°). That count leaves out Au.", "No lower state came from starting with parallel or opposed spins."]}, "run_times": {"relaxation_and_ground_state": ["The learned potential PET-MAD, first guess at the structure, which DFT may not use (8 atoms): 14 s on 4 vCPUs (AMD EPYC).", "Our DFT code, r²SCAN single point, 10 runs (8 atoms): from 11 s (243 k-points, light settings) to 32 s (243 k-points, spin-polarised, light settings) on 4 vCPUs (AMD EPYC), summing to 3.0 min.", "Our DFT code, r²SCAN single point, 4 runs (16 atoms, spin-polarised, light settings): from 16 s (100 k-points) to 37 s (144 k-points) on 16 vCPUs (AMD EPYC), summing to 93 s.", "Our DFT code, r²SCAN relaxation (8 atoms, 243 k-points, 5 steps): 14 s on 16 vCPUs (AMD EPYC).", "Our DFT code, r²SCAN single point with band energies (8 atoms, 240 k-points, bands at 254 k-points): 17 s on 16 vCPUs (AMD EPYC).", "Our DFT code, r²SCAN single point with density of states (8 atoms, 100 k-points, 800-point k-mesh for the density of states): 25 s on 4 vCPUs (AMD EPYC).", "Our DFT code, r²SCAN+SOC single point with density of states (8 atoms, 100 k-points, 800-point k-mesh for the density of states): 14 s on 16 vCPUs (AMD EPYC).", "Together these used 52 vCPU-minutes."]}}